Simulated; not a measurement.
{"material": "amorphous Ga₈₉Al₁₁ oxide", "family": "amorphous oxide semiconductors", "design": {"base": "Ga", "second": "Al", "second_percent": 11, "third": null, "third_percent": 0, "fourth": null, "fourth_percent": 0}, "nominal_atomic_percent": {"Al": 4.4, "Ga": 35.6, "O": 60.0}, "method": "One cell of this glass, which learned potentials quenched from the melt and DFT then relaxed. One cell's values scatter about the glass's. Springs kept the hot anions from pairing. So fast a quench leaves more disorder than a real glass has, and the composition may really crystallise or unmix. VASP then calculated the cells in r²SCAN+rVV10 at one k-point, without spin. A cell counts as relaxed if no force is over 0.15 eV/Å. A learned potential proposes how the ions follow a strain or a field, and directions in which it slides are pinned. That can leave one cell's modulus a fifth too high. The moduli are Voigt's averages, an upper bound. Neighbours are counted within 1.32 times the cation's usual distance to its three nearest anions, and their means are over the cations. The mean bond length averages each kind of bond's median. The formation energy is from the elements' crystals and molecules, whose runs had their own cutoff and k-meshes, with no correction. The electrons' responses are plain r²SCAN's. The spectrum is of independent electrons on a finer mesh, with the empty bands raised by HSE06's shift. Tauc's line is fitted where α is 30,000 to 200,000 per cm, and no gap is given where it ends well below the cells' lowest transitions. The index is at 633 nm, from ε∞ in a finite field, with that spectrum's dispersion.", "check_against_measurements": {"summary": "Against measurements on dense films and bulk glasses of oxides and oxynitrides, this method's mean error, and its root-mean-square error in a change, were: density 1% low and 5% (45 cases); Young's modulus 18% low and 21% (29 cases); index 1% high and 3% (34 cases); dielectric constant κ 3% low and 37% (76 cases); Tauc gap 13% low and 23% (31 cases, and 1 with no value). Over amorphous materials of all sorts, they were 1% high and 2% for 50 bond lengths, and 1% high and 13% for 53 coordination numbers. No formation energy or thermal conductivity was compared.", "properties": {"density": {"bar": "met", "least_change_taken_as_resolved": "12%"}, "Young's modulus": {"bar": "missed, with an error in a change of 21% (23% among films), against a bar of 11% and 64% for predicting no change", "least_change_taken_as_resolved": "26%"}, "refractive index": {"bar": "missed, with an error in a change of 4.1% among films, against a bar of 3.5% and 19% for predicting no change", "least_change_taken_as_resolved": "7%"}, "dielectric constant κ": {"bar": "missed, with an error in a change of 37% (45% among films), against a bar of 15% and 90% for predicting no change", "least_change_taken_as_resolved": "57%"}, "mean bond length": {"bar": "missed, with an error in a change of 2.7% among films, against a bar of 2% and 22% for predicting no change", "least_change_taken_as_resolved": "4%"}, "mean coordination number": {"bar": "missed, with an error in a change of 13% (15% among films), against a bar of 10% and 69% for predicting no change", "least_change_taken_as_resolved": "17%"}}}, "atoms_in_the_cell": {"Al": 4, "Ga": 36, "O": 60}, "density_g_per_cm3": 5.082, "youngs_modulus_gpa": 129.478, "mean_coordination": 4.575, "mean_bond_length_angstrom": 1.886, "formation_energy_ev_per_atom": -2.119, "static_dielectric_constant": 10.867, "refractive_index": 1.876, "bulk_modulus_gpa": 120.294, "shear_modulus_gpa": 49.022, "electronic_dielectric_constant": 3.423, "hse06_gap_between_levels_at_gamma_ev": 3.4, "failures": [], "structure_from_the_learned_potential": {"cubic_cell_side_angstrom": 10.555, "positions_angstrom": {"Al": [[9.135, 0.511, 5.632], [1.475, 3.636, 8.803], [8.328, 6.389, 5.762], [3.834, 9.732, 3.754]], "Ga": [[4.296, 9.743, 10.003], [5.292, 5.717, 5.677], [4.095, 2.14, 8.288], [1.713, 10.509, 9.21], [1.574, 1.317, 6.522], [6.34, 8.265, 3.898], [5.839, 0.231, 5.995], [10.05, 8.463, 10.426], [8.95, 5.108, 0.127], [7.836, 9.85, 8.099], [3.69, 4.664, 0.172], [9.42, 0.376, 2.295], [4.903, 6.874, 8.436], [1.711, 10.258, 1.644], [2.16, 2.624, 3.344], [3.647, 6.587, 3.137], [6.076, 3.184, 10.523], [8.805, 6.648, 2.547], [0.001, 8.568, 7.017], [10.426, 4.604, 4.402], [7.298, 0.194, 0.019], [5.473, 3.984, 3.074], [3.281, 8.847, 6.869], [0.674, 2.712, 0.782], [4.033, 2.985, 5.416], [10.125, 5.237, 7.55], [7.645, 3.245, 5.627], [2.022, 6.918, 9.05], [9.755, 1.745, 8.548], [1.074, 5.983, 1.384], [8.491, 3.2, 2.604], [6.132, 0.801, 2.536], [2.322, 5.973, 6.18], [7.319, 5.375, 8.589], [7.073, 7.883, 0.411], [1.037, 8.075, 3.956]], "O": [[5.861, 9.381, 0.262], [1.628, 1.546, 1.94], [10.269, 3.492, 8.5], [2.885, 5.803, 1.638], [3.636, 0.74, 9.324], [9.055, 3.32, 4.359], [0.08, 4.57, 0.65], [0.996, 4.025, 3.086], [2.18, 9.363, 3.152], [9.159, 6.033, 4.266], [6.129, 9.88, 7.566], [9.512, 2.131, 1.496], [0.969, 7.224, 10.504], [7.609, 1.435, 5.978], [3.922, 3.118, 3.55], [8.901, 7.077, 0.657], [6.759, 2.573, 2.897], [0.621, 1.417, 9.768], [8.926, 9.626, 6.684], [2.355, 2.594, 7.7], [10.297, 1.355, 6.763], [8.198, 9.105, 9.851], [9.697, 0.502, 4.023], [5.18, 4.247, 1.213], [6.079, 1.472, 0.504], [6.459, 10.112, 4.299], [4.093, 7.081, 6.534], [4.832, 1.793, 6.594], [1.398, 5.324, 8.299], [8.259, 4.897, 1.913], [5.108, 5.695, 3.712], [0.687, 4.94, 5.974], [6.791, 7.096, 5.29], [7.577, 3.999, 9.864], [4.578, 8.2, 3.265], [2.511, 9.607, 0.153], [9.56, 7.0, 6.831], [9.056, 5.867, 8.985], [5.941, 5.642, 7.471], [4.762, 3.52, 9.271], [0.216, 9.242, 8.858], [3.922, 8.505, 8.658], [4.067, 9.847, 5.509], [3.61, 6.093, 9.546], [6.012, 3.899, 5.121], [0.182, 7.097, 2.595], [8.169, 0.97, 9.016], [7.7, 10.53, 1.827], [2.285, 6.745, 4.404], [1.767, 7.595, 7.284], [3.647, 4.664, 6.029], [4.378, 0.447, 2.718], [2.231, 3.518, 10.417], [10.471, 9.786, 1.262], [8.299, 4.744, 6.629], [7.271, 7.717, 2.394], [2.084, 10.324, 7.37], [2.349, 1.935, 5.037], [0.551, 9.044, 5.344], [6.375, 6.739, 9.696]]}}, "structure_relaxed_by_dft": {"cubic_cell_side_angstrom": 10.534, "positions_angstrom": {"Al": [[9.109, 0.504, 5.627], [1.502, 3.669, 8.767], [8.307, 6.384, 5.763], [3.812, 9.728, 3.749]], "Ga": [[4.276, 9.725, 10.005], [5.279, 5.711, 5.669], [4.09, 2.136, 8.275], [1.706, 10.49, 9.191], [1.563, 1.322, 6.495], [6.322, 8.254, 3.895], [5.823, 0.233, 5.993], [10.037, 8.424, 10.416], [8.93, 5.093, 0.122], [7.803, 9.82, 8.091], [3.709, 4.654, 0.171], [9.393, 0.363, 2.287], [4.909, 6.862, 8.408], [1.702, 10.236, 1.65], [2.169, 2.637, 3.311], [3.639, 6.582, 3.139], [6.086, 3.17, 10.503], [8.78, 6.629, 2.545], [0.008, 8.562, 7.006], [10.408, 4.606, 4.379], [7.279, 0.184, 0.024], [5.492, 3.997, 3.066], [3.276, 8.838, 6.854], [0.665, 2.686, 0.743], [4.033, 2.984, 5.396], [10.12, 5.236, 7.539], [7.636, 3.233, 5.618], [2.059, 6.963, 9.045], [9.717, 1.762, 8.529], [1.078, 5.924, 1.4], [8.481, 3.176, 2.6], [6.1, 0.799, 2.528], [2.303, 5.948, 6.203], [7.323, 5.347, 8.545], [7.061, 7.857, 0.414], [1.028, 8.051, 3.958]], "O": [[5.841, 9.343, 0.273], [1.617, 1.546, 1.924], [10.277, 3.503, 8.484], [2.9, 5.785, 1.636], [3.614, 0.741, 9.314], [9.052, 3.303, 4.359], [0.076, 4.533, 0.631], [1.009, 4.058, 3.054], [2.167, 9.341, 3.159], [9.116, 6.008, 4.266], [6.083, 9.844, 7.571], [9.483, 2.107, 1.474], [0.965, 7.179, 10.493], [7.586, 1.422, 5.988], [3.925, 3.138, 3.521], [8.879, 7.053, 0.658], [6.75, 2.555, 2.9], [0.593, 1.395, 9.754], [8.895, 9.603, 6.674], [2.351, 2.594, 7.677], [10.261, 1.359, 6.748], [8.188, 9.085, 9.836], [9.664, 0.514, 4.016], [5.219, 4.267, 1.207], [6.041, 1.454, 0.509], [6.435, 10.106, 4.289], [4.111, 7.085, 6.531], [4.832, 1.792, 6.581], [1.441, 5.349, 8.255], [8.234, 4.875, 1.914], [5.121, 5.712, 3.71], [0.681, 4.908, 5.961], [6.78, 7.109, 5.308], [7.592, 3.962, 9.82], [4.561, 8.202, 3.258], [2.492, 9.57, 0.158], [9.553, 6.991, 6.809], [9.054, 5.878, 8.968], [5.919, 5.589, 7.452], [4.766, 3.518, 9.255], [0.223, 9.206, 8.844], [3.865, 8.479, 8.665], [4.05, 9.846, 5.498], [3.627, 6.08, 9.53], [6.002, 3.887, 5.102], [0.178, 7.055, 2.603], [8.127, 0.978, 8.997], [7.671, 10.488, 1.834], [2.281, 6.727, 4.417], [1.763, 7.597, 7.247], [3.638, 4.658, 6.02], [4.335, 0.459, 2.698], [2.236, 3.516, 10.381], [10.444, 9.738, 1.271], [8.282, 4.736, 6.634], [7.247, 7.698, 2.39], [2.07, 10.309, 7.348], [2.347, 1.938, 5.006], [0.533, 9.057, 5.325], [6.387, 6.729, 9.649]]}}, "run_times": ["melt and quench on the learned potential PET-MAD-S 1.6 (with VASP's single points, to correct its pressure), 6 runs (100 atoms): 1,587 to 5,128 s each on 16 vCPUs (AMD EPYC, Intel Xeon).", "r²SCAN+rVV10 relaxation in VASP, 6 runs (100 atoms): 608 to 2,477 s each on 16 vCPUs (AMD EPYC, Intel Xeon).", "r²SCAN response to a field in VASP, 4 runs (100 atoms): 1,869 to 3,879 s each on 16 vCPUs (AMD EPYC, Intel Xeon).", "r²SCAN+rVV10 force constants in VASP, 4 runs (100 atoms): 1,196 to 1,874 s each on 16 vCPUs (AMD EPYC, Intel Xeon).", "r²SCAN+rVV10 elastic constants in VASP, 6 runs (100 atoms): 1,347 to 2,829 s each on 16 vCPUs (AMD EPYC, Intel Xeon).", "HSE06 levels in VASP, 4 runs (100 atoms): 310 to 574 s each on 16 vCPUs (AMD EPYC, Intel Xeon).", "r²SCAN optical spectrum in VASP, 4 runs (100 atoms): 1,538 to 4,141 s each on 16 vCPUs (AMD EPYC, Intel Xeon)."]}